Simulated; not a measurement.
{"formula": "AlSnSbO6", "space_group": "P-31c", "property": "point defect", "of": {"defect": "Dy on Sn's site"}, "method": {"name": "r²SCAN supercell at one k-point, searched from several starting structures in PBEsol, corrected for its size, and set against HSE06's band edges, with the 4f electrons of Dy held in the core, as many as Dy³⁺ has", "program": "VASP 6.6.1, with our DFT code for the band edges and the permittivity, and pydefect 0.10.1 for the correction", "known_error": "This sort of defect wasn't checked systematically, but donors' levels deeper than 0.1 eV were 0.4 eV from measured ones on average, and anion vacancies' 0.6 eV; any level at which the 4f shell of Dy gains or loses an electron is missing, and so is any charge that needs one, and localised holes were up to 0.8 eV too deep; formation energies were 0.5 eV off for Schottky and Frenkel pairs, nearly all in halides, and a like calculation of neutral oxygen vacancies was 0.8 eV off."}, "notes": ["Charges from +1 to −1 were calculated, in a supercell of 72 atoms whose images lie 10.0 Å apart. There, at one mean-value k-point, away from Γ, VASP relaxed eight defect structures with PBEsol, and then, with r²SCAN, the best at each charge that the defect held. A relaxation stops, often at its first step in the second functional, once it is predicted to gain under 4 meV more in the first or 8 meV in the second, and that gain is counted. One that runs out of steps may have up to 50 meV left. The size correction (after Kumagai and Oba) uses a static permittivity of 10.7 to 12.3 by axis.", "The 4f electrons of Dy are held in the core, so any band edge, level or trapping that they would bring is left out.", "The remaining notes are on the crystal's structure and ground state.", "The gap in r²SCAN is typically 20 to 30% too narrow, by our tests."], "caution": "Some of these results are doubtful; see the notes after them.", "values": {"host_band_gap_eV": 3.56, "stable_charges": [0, -1], "further_charges_may_be_stable": true, "transition_levels": [{"charges": "0/-1", "above_valence_band_eV": 1.18, "below_conduction_band_eV": 2.39, "kind": "hole localised at the defect"}], "formation_energy_with_fermi_level_at_valence_band_top_eV": {"0": 2.0, "-1": 3.17}, "formation_energy_with_fermi_level_in_mid_gap_eV": 1.39, "growth_for_these_energies": {"favours_the_defect": "most", "chemical_potentials_from_elements_at_0_K_eV": {"Dy": -8.63, "Sn": -3.41}, "in_equilibrium_with": ["the phases into which the crystal would decompose, in its place", "O₂ gas at 1000 K and 1 bar", "solid SnO₂ from the Materials Project", "solid AlSbO₄ from OQMD", "solid Al₂O₃ from the Materials Project", "solid DySbO₄ from the Materials Project"]}, "unpaired_electrons_outside_4f_shells": {"0": 1, "-1": 0}, "capture_of_a_carrier": {"charge_before": 0, "captures": "electron", "zero_phonon_line_eV": 2.39, "relaxation_energy_eV": 1.05, "mean_phonon_energy_meV": 62, "huang_rhys_factor": 17.1, "classical_barrier_to_nonradiative_capture_eV": 0.42, "emission_peak_if_radiative_eV": 1.33, "emission_width_at_300_K_eV": 0.66}}, "structure": {"cell": {"a": 4.997, "c": 8.867}, "sites": [["Al", "2c", "1/3", "2/3", 0.25], ["Sn", "2b", 0, 0, 0], ["Sb", "2d", "2/3", "1/3", 0.25], ["O", "12i", 0.0113, 0.3521, 0.1323]], "relaxed_in": "r²SCAN", "starting_structure": "a calculated one from the Alexandria database"}, "ground_state": {"method": "r²SCAN", "program": "our DFT code", "energy_above_hull_meV_per_atom": 42, "magnetic_order": "none"}, "notes_on_the_results": {"notes": ["Aligned by the mean electrostatic potential, HSE06's valence-band top lies 0.89 eV below r²SCAN's, and its conduction-band bottom 0.17 eV above r²SCAN's, whose gap is 2.49 eV with the supercell's settings. These values leave out spin–orbit coupling, which hardly changes the ground state's gap. Unless it is said below, a deep level stays put while those edges move, so its depth changes by that edge's shift.", "At the level (0/−1) the hole is localised on a single O (one with 1 Al, 1 Dy and 1 Sb neighbours). Its energy is taken from the orbital that it empties, in the distorted cell with that orbital filled, since r²SCAN would spread it out, and moves with the valence-band top from r²SCAN to HSE06. It isn't known whether the defect can turn positive, since no starting structure put a second hole into the first one's distortion.", "At a charge of −1, it has 6 O at 2.22 Å, where Sn had 6 O at 2.09 Å. At a charge of 0 the defect has the localised hole. 68% of its orbital is on one O, with 21% in all on two more O nearby. The first O's bond to Al, of 1.83 Å, lengthens by 0.05 Å, its bond to Sb, of 1.92 Å, lengthens by 0.11 Å, and its bond to Dy, of 2.22 Å, lengthens by 0.13 Å.", "These energies put the crystal 42 meV per atom above its competing phases of other formulas, so it is taken as level with them, which narrows the chemical potentials' range or fixes them.", "At a charge of 0 the defect can capture an electron from the conduction-band bottom, which frees 2.39 eV. The atoms then move, by 2.5 amu^½ Å in mass-weighted distance, and give 1.05 eV to phonons, so the emission peaks at 1.33 eV. Of that relaxation, 0.32 eV is the correction for the cell's size, mostly for the ions' polarisation beyond it. The motion and its forces are only those within the cell. By the forces that set off that motion, the phonons' mean energy is 62 meV, and so the Huang–Rhys factor is 17. That makes the band 0.60 eV wide at half its height in the cold, and 0.66 eV at 300 K. The two states' parabolas cross 0.42 eV up, which is the classical barrier to capture without light. Any error in HSE06's gap passes into these energies. Stiff modes rule the phonons' mean energy, so the Huang–Rhys factor is a lower bound. This isn't the light of a transition within Dy's own d or f shells, which wasn't calculated. In our tests in GaN, this method's emission peaks were 0.15 to 0.9 eV too low.", "By this method a hole also traps itself in the perfect crystal, by 0.66 eV, so no more than the rest of its depth binds it to the defect.", "With the Fermi level at the valence-band top, the formation energy is 3.00 eV at a charge of +1. By these runs that charge is never stable, and in a larger cell the defect may not keep it.", "O₂ is taken as no richer than at 1000 K and 1 bar, and all else is at 0 K. With the Fermi level less than 0.39 eV below the conduction-band bottom its energy is below zero, so it would form until it had pushed the Fermi level back.", "Only the nearest neighbours are listed, so longer bonds may be left out. HSE06 often makes so wide a gap too narrow, by a few tenths of an eV or, in the widest, by over 2 eV, so levels may lie further from one edge or both than is given, and one just inside the true gap may be missed. The edges' error also passes into the formation energies of charged states, and of those with a shallow or localised carrier."]}, "run_times": {"this_property": ["Our DFT code, r²SCAN single point (18 atoms, 75 k-points): 11 s on 4 vCPUs (Intel Xeon).", "Our DFT code, HSE06 single point with band energies (18 atoms, 75 k-points, bands at 1 k-point): 76 s on 16 vCPUs (Intel Xeon).", "Our DFT code, r²SCAN single point with band energies (18 atoms, 144 k-points, bands at 4 k-points): 13 s on 4 vCPUs (Intel Xeon).", "Our DFT code, r²SCAN DFPT Γ-point phonons, permittivity and Born charges with their ground state (18 atoms, 75 k-points, further k-points of its own for the field's response): 55 s on 16 vCPUs (Intel Xeon).", "pydefect, finite-size charge corrections, 12 runs: 2 to 3 s each on 4 vCPUs, summing to 25 s.", "Its runs, timed or not, include those on the perfect crystal, and any on an element, but not those behind its hull of competing phases."]}}